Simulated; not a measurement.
{"formula": "BaGaON", "space_group": "Pca2_1", "property": "second-order optical susceptibility", "method": {"name": "r²SCAN perturbation theory to third order, for the electrons at low frequency with the ions held", "program": "The DFT code, with our own scripts for the figures over directions", "known_error": "In our tests on 17 crystals with gaps over 1.5 eV in r²SCAN, a main entry was typically 15% from the one measured with infrared light and at worst 3 times it, in NaNO₂, and small entries were far rougher."}, "notes": ["The response has local fields but no excitons, and keeps r²SCAN's own gap, which is about 2.3 eV on its k-mesh, though a mesh can miss the band edges.", "d is half of χ⁽²⁾, in Voigt's notation with x, y and z along a, b and c. Symmetry, and Kleinman's at low frequency, gives the entries that aren't listed, and all change sign in the inverted crystal.", "A powder's d is Kurtz and Perry's root mean square over orientations, which ignores phase matching. The largest d is a size, without its sign.", "The remaining notes are on the crystal's structure and ground state.", "The gap in r²SCAN is typically 20 to 30% too narrow, by our tests."], "values": {"powder_d_pm_per_V": 3.6, "largest_d_with_pump_and_harmonic_polarised_alike_pm_per_V": 7.83, "light_polarised_for_that_d": "along c", "d_pm_per_V": {"d33": -7.83, "d32": 2.8, "d31": 2.66}, "refractive_indices_for_light_polarised": {"along a": 2.129, "along b": 2.197, "along c": 2.164}, "miller_ratio_pm_per_V": 0.072}, "structure": {"cell": {"a": 6.046, "b": 7.736, "c": 5.535}, "sites": [["Ba", "4a", 0.0428, 0.1783, 0], ["Ga", "4a", 0.0909, 0.5874, 0.0031], ["O", "4a", 0.0372, 0.8357, 0.0093], ["N", "4a", 0.1438, 0.5227, 0.6744]], "relaxed_in": "r²SCAN", "starting_structure": "a calculated one from the Open Quantum Materials Database"}, "ground_state": {"method": "r²SCAN", "program": "dft", "energy_above_hull_meV_per_atom": 68, "magnetic_order": "none"}, "notes_on_the_results": {"notes": ["Miller's ratio is the powder's d over the cube of the mean linear susceptibility. The run bounds its own numerical error at 0.02 pm/V in an entry of d."]}, "run_times": {"this_property": ["r²SCAN DFPT Raman tensors and χ⁽²⁾ with their ground state (16 atoms, 48 k-points, 210-point k-mesh for the density and further k-points of its own for the field's response): 2.5 min on 16 vCPUs (Intel Xeon)."]}}